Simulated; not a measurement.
{"property": "adsorption energy", "adsorbate": "Si2H6", "adsorbate_name": "disilane", "adsorbate_formula": "H6Si2", "surface": "a free monolayer of h-BN", "series": ["Adsorption of Si2H6 on layered materials, changing the material"], "definition": "The energy of the slab with one adsorbate, less those of the relaxed clean slab and the free adsorbate, so that a negative one means binding. It has no zero-point, thermal or spin–orbit term.", "method": "Plane-wave PAW DFT, with a dipole correction and Gaussian smearing of 0.01 eV, extrapolated to none. r²SCAN+rVV10 relaxed the slabs at a cutoff of 570 eV with the Γ point. rev-vdW-DF2, RPBE-D3, HSE06-D3 and ωB97M-V are self-consistent single points on those structures, at 510 eV (570 for ωB97M-V). D3 is the dftd3 library's, with zero damping for RPBE and Becke–Johnson damping for HSE06. The free adsorbate is in a box, at Γ. The DFT code's cutoffs are the middle of a smooth edge, and its single points have its search for lower electronic states. The slab's runs have no spin, and that with the adsorbate was tested for a magnetic state.", "slab": "The sheet has the bulk crystal's lattice, and one atom is held so that it can't drift. Its cell has 25 B and 25 N, and one adsorbate on one side, which is 0.74 per nm².", "search": "The learned potential PET-MAD with D3 proposed poses from 80 starts and 48 further moves. DFT took a few steps in 8 trials, and went on to relax 4. The search was for the whole molecule, and didn't look for its reactions, whose products may lie much lower. Starts were put in contact, so a barrier may lie between the gas and a structure here.", "known_errors": "Against 9 measured energies of hydrocarbons, N₂ and CO on graphite or graphene, r²SCAN+rVV10 passed our check. It missed them by 0.01 eV on average (3% of their mean), and changes between like cases by 0.02 eV (7%). The other methods' errors in the energies were 6% in rev-vdW-DF2 and 6% in RPBE-D3. None of those adsorbates had Si, so this case counts as unchecked. In 76 adsorptions of molecules on silicon and, less often, its oxide and nitride, mostly weak ones, the mean differences from our values corrected to CCSD(T) were 8% (0.05 eV) for r²SCAN+rVV10, 10% for rev-vdW-DF2, 12% for ωB97M-V, 15% for RPBE-D3 and 17% for HSE06-D3. In 70 random cases, two searches that were at least as thorough as this one differed by over 0.05 eV in five (by up to 1.2 eV, or about 50%), and in a sixth only one of them found a minimum with the molecule whole. So a lower structure is missed in a few per cent or more. In 25 cases, 1.3 to 2 times the area moved the energy by 0.02 eV on average (1%), and 0.19 at most. In 27 cases on nine crystalline faces, a slab half as thick again moved it by 0.01 eV on average (1%) and 0.08 at most, but on rutile TiO₂(110) the thickness moved it by up to 0.3 eV (12%).", "adsorption_energy_eV": {"r²SCAN+rVV10": -0.28, "rev-vdW-DF2": -0.28, "RPBE-D3": -0.27, "HSE06-D3": -0.35, "ωB97M-V": -0.35}, "agreement": "The 5 functionals agree on the sign. They span 0.08 eV, or 29% of r²SCAN+rVV10's value.", "in_r²SCAN+rVV10": {"geometry": {"about": "A bond here is a distance within 0.4 Å of the sum of two covalent radii, or 0.3 Å with H.", "binding": "No atom of it is within bonding distance of the surface, and it has no ordinary hydrogen bond.", "pair_that_comes_nearest_to_a_bond_ang": {"adsorbate Si to surface N": 3.55}, "height_of_its_lowest_Si_over_the_outermost_B_and_N_ang": 3.52, "its_most_changed_bonds_free_and_adsorbed_ang": {"Si–Si": [[2.335, 2.352]], "Si–H": [[1.485, 1.486], [1.485, 1.486], [1.485, 1.485], [1.485, 1.485]]}, "largest_move_in_the_slab_but_for_H_ang": {"N": 0.06}, "shortest_distance_to_its_periodic_images_ang": 8.86}, "parts_of_the_energy_eV": {"straining_the_slab": 0.0, "straining_the_adsorbate": 0.05, "joining_the_two_in_those_shapes": -0.33}, "rVV10's_term_within_the_whole_eV": -0.2, "bader_charges_e": {"warning": "Some basins in these runs were ill defined or lay off the nuclei, so these charges are less sure than usual.", "net_on_the_adsorbate's_atoms": 0.0}, "dipole_of_the_free_adsorbate_debye": 0.0, "shift_of_the_vacuum_level_on_adsorption_eV": 0.04, "structure": {"about": "In Å, from the slab's nearest atom, with z along the outward normal.", "cell_ang": [[12.503, 0.0, 0.0], [-6.251, 10.828, 0.0], [0.0, 0.0, 21.0]], "adsorbate": ["Si -0.08 -2.84 3.54", "H -0.86 -3.89 2.85", "H 1.25 -2.71 2.88", "H 0.14 -3.27 4.94", "Si -1.24 -0.79 3.54", "H -2.55 -0.91 2.86", "H -0.45 0.28 2.88", "H -1.48 -0.37 4.95"], "nearest_atoms_of_the_slab": ["B 0.00 0.00 0.00", "B 1.25 -2.17 0.00", "B -2.50 0.00 0.01", "B 0.00 -4.33 0.01", "N -1.25 -5.05 0.01", "N -3.75 -0.72 0.01", "N 0.00 1.44 0.01", "N 2.50 -2.89 0.01", "N 0.00 -2.89 -0.01", "N -1.25 -0.72 -0.01", "B -2.50 -4.33 0.01", "B -3.75 -2.17 0.01", "B -1.25 -2.17 -0.01", "N -2.50 -2.89 0.00", "N 1.25 -0.72 0.00", "B -1.25 2.17 0.02", "B 2.50 -4.33 0.02", "N -2.50 1.44 0.02", "N 1.25 -5.05 0.02", "B 1.25 2.17 0.02", "B 3.75 -2.17 0.02", "B -5.00 0.00 0.02", "B -1.25 -6.50 0.02"]}}, "orbital_levels_from_the_vacuum_eV": {"about": "A thin slab's edges differ from a thick crystal's, and may be those of either face. An empty level within 1.2 eV of the vacuum is left out.", "r²SCAN+rVV10": {"clean_slab_over_the_whole_zone": {"highest_filled": -6.03}, "free_adsorbate": {"highest_filled": -7.5}, "clean_slab_on_the_mesh": {"highest_filled": -6.44}, "with_the_adsorbate_on_the_mesh": {"highest_filled": -6.48, "shares_of_those_on_the_adsorbate": [0.0]}}, "HSE06": {"clean_slab_over_the_whole_zone": {"highest_filled": -6.57}, "free_adsorbate": {"highest_filled": -8.0}, "clean_slab_on_the_mesh": {"highest_filled": -7.0}, "with_the_adsorbate_on_the_mesh": {"highest_filled": -7.06, "shares_of_those_on_the_adsorbate": [0.0]}}}, "runs_below": "They are those on the slab with its adsorbate, and any that ran out of memory. The references' had like inputs, and are left out with their warnings. The first steps were stopped after six on purpose, which the DFT code can call a failure.", "run_times": ["search for poses with the learned potential PET-MAD-S 1.6.0 and D3 (58 atoms): 481 s on 16 vCPUs (Intel Xeon).", "r²SCAN+rVV10 first steps from several poses in the DFT code, 2 runs (58 atoms): 200 to 278 s each on 8 vCPUs (Intel Xeon).", "r²SCAN+rVV10 relaxation, 3 runs (58 atoms): 14 to 23 s each on 8 vCPUs (AMD EPYC, Intel Xeon).", "r²SCAN+rVV10 single point, 2 runs (58 atoms): 88 to 127 s each on 8 vCPUs (Intel Xeon).", "rev-vdW-DF2 and RPBE single points (58 atoms): 45 s on 8 vCPUs (Intel Xeon).", "HSE06 single point (58 atoms): 164 s on 8 vCPUs (Intel Xeon).", "ωB97M-V single point (58 atoms): 364 s on 8 vCPUs (AMD EPYC)."]}